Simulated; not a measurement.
{"formula": "CuMn5O12", "space_group": "C2/m", "property": "magnetic ground state among collinear orders", "method": {"name": "r²SCAN+U+rVV10 (U = 3 eV on Cu and 1.7 eV on Mn)", "program": "dft", "known_error": "On oxides and halides with a U in our tests, it told rightly whether a magnet has a net moment or is an antiferromagnet in 158 of 184, missed measured ordered moments by 0.3 μB on average, and gave an order to 10 of 11 that really have none. Its competing phases and elements may have used one too. Put on one zero, their energies agreed within 0.13 meV per atom in nine of ten, but about one magnetic run in fifty ended in another state."}, "notes": ["The moments are spins alone, and a site's is that within a sphere whose radius is about 0.4 of its atom's shortest bond.", "A label such as Mn1 counts that element's sites, in the structure's order.", "In our tests on ten oxides and oxychlorides of divalent Cu, the gap in r²SCAN with a U missed measured ones by 0.4 eV on average, and was from 1.0 too narrow to 0.4 too wide.", "Where Cu is beyond divalent, the gap and the moments can be false: r²SCAN with a U gave both to LaCuO₃, whose films are paramagnetic metals (Wang et al., arXiv:2504.07369, 2025)."], "caution": "Some of these results are doubtful; see the notes after them.", "values": {"magnetic_order": "ferrimagnetic", "kind_of_order_is_decided_in_this_method": false, "net_moment_μB_per_formula_unit": 14.0, "magnetisation_T": 0.87, "site_moments_μB": {"Cu": -0.33, "Mn1": 2.7, "Mn2": 2.66, "Mn3": 2.7, "O1": -0.05, "O3": -0.05, "O4": -0.19}, "list_of_orders": [{"order": "the ground state's order (spins opposed in none of the Mn2–Mn2 pairs at 2.84 Å, all of the Cu–Mn2 pairs at 2.85 Å and none of the Mn2–Mn3 pairs at 4.68 Å)", "energy_meV_per_magnetic_atom": -18.9}, {"order": "spins opposed in none of the Mn2–Mn2 pairs at 2.84 Å, all of the Cu–Mn2 pairs at 2.85 Å and half of the Mn2–Mn3 pairs at 4.68 Å", "energy_meV_per_magnetic_atom": -18.1}, {"order": "spins opposed in none of the Mn2–Mn2 pairs at 2.84 Å, all of the Cu–Mn2 pairs at 2.85 Å and all of the Mn2–Mn3 pairs at 4.68 Å", "energy_meV_per_magnetic_atom": -17.3}, {"order": "spins opposed in all of the Mn2–Mn2 pairs at 2.84 Å, none of the Cu–Mn2 pairs at 2.85 Å and all of the Mn2–Mn3 pairs at 4.68 Å (0.5 μB on Cu)", "energy_meV_per_magnetic_atom": -16.6}, {"order": "parallel spins (0.6 μB on Cu)", "energy_meV_per_magnetic_atom": 0}]}, "structure": {"cell": {"a": 4.944, "b": 8.629, "c": 8.902, "beta": 80.04}, "sites": [["Cu", "2a", 0, 0, 0], ["Mn", "2d", 0, 0.5, 0.5], ["Mn", "4g", 0, 0.3314, 0], ["Mn", "4h", 0, 0.1665, 0.5], ["O", "4i", 0.1326, 0, 0.6076], ["O", "4i", 0.2926, 0, 0.1057], ["O", "8j", 0.1327, 0.3335, 0.6078], ["O", "8j", 0.2071, 0.1712, 0.8897]], "relaxed_in": "r²SCAN+U+rVV10 (U = 3 eV on Cu and 1.7 eV on Mn)", "starting_structure": "a calculated one from the Alexandria database"}, "ground_state": {"method": "r²SCAN+U+rVV10", "program": "dft", "energy_above_hull_meV_per_atom": 150}, "notes_on_the_results": {"notes": ["By their coarse meshes of k-points, the list's energies can be several meV off.", "The magnetic order is undecided, since the lowest states are too close to rank with confidence. One of them has opposed spins and no net moment, and the values are for another. Spins are parallel out to 2.84 Å, and opposed in all of the Cu–Mn2 pairs at 2.87 Å and in none of the Mn3–Mn3 pairs at 2.87 Å.", "This is the lowest state found from 64 collinear starts. The list's distances and energies, per Cu or Mn atom, are from rougher runs with fewer k-points, on the structure relaxed from parallel spins. With the two compared states relaxed and with the full k-points, this state lies 21 meV per Cu or Mn atom below parallel spins. The list leaves out further states, from −16.4 up.", "The electrons with a U may settle in several states, and this is the lowest that a search found in this cell."]}}